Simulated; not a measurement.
{"formula": "ScMnRh6", "space_group": "P4/mmm", "property": "electric field gradients and quadrupole couplings", "method": {"name": "r²SCAN", "program": "dft", "known_error": "In our tests on 74 crystals, none a known magnet or with a U, 83 quadrupole couplings lay typically 10% from the measured ones, but small ones can be far off, and in four salts with nearly degenerate d orbitals Fe's Mössbauer splittings were mostly 1.6 to 3 times too large."}, "notes": ["The gradients are for atoms at rest. Vzz is the tensor's principal value of largest size. A coupling is the size of eQVzz/h, for the isotope's tabulated quadrupole moment Q (Stone, IAEA, INDC(NDS)-0833, 2021). A site's number counts its element's sites in the structure's order.", "The gradients are those of the magnetic state, whose order, uneven filling of the orbitals or slight distortion can give a site a gradient or an asymmetry that the structure's symmetry forbids. Where it makes a site's atoms differ, the largest is given. An NQR line leaves out the hyperfine field of that order, which would split it.", "The remaining notes are on the crystal's structure and ground state.", "r²SCAN can give a metal moments that are too large, or that the real one lacks, and can choose the wrong order."], "caution": "Some of these results are doubtful; see the notes after them.", "structure": {"cell": {"a": 5.453, "c": 3.84}, "sites": [["Sc", "1a", 0, 0, 0], ["Mn", "1c", 0.5, 0.5, 0], ["Rh", "2f", 0, 0.5, 0], ["Rh", "4k", 0.2565, 0.2565, 0.5]], "relaxed_in": "r²SCAN", "starting_structure": "a calculated one from the Alexandria database"}, "values": {"sites": {"Sc": {"Vzz_1e21_V_per_m2": -0.06, "asymmetry": 0.0, "Vzz_axis": "along c", "isotope": "45Sc", "quadrupole_coupling_size_MHz": 0.319, "highest_NQR_line_MHz": 0.068}, "Mn": {"Vzz_1e21_V_per_m2": 0.3, "asymmetry": 0.0, "isotope": "55Mn", "quadrupole_coupling_size_MHz": 2.43, "highest_NQR_line_MHz": 0.73}, "Rh1": {"Vzz_1e21_V_per_m2": 3.82, "asymmetry": 0.67}, "Rh2": {"Vzz_1e21_V_per_m2": -3.03, "asymmetry": 0.34}}}, "ground_state": {"method": "r²SCAN", "program": "dft", "energy_above_hull_meV_per_atom": 24, "magnetic_order": "antiferromagnetic"}, "notes_on_the_results": {"notes": ["At Mn, Rh1 and Rh2, a coarser mesh of k-points may change the gradient by up to a quarter, or by 0.04 × 10²¹ V/m² where it is small."]}, "run_times": {"this_property": ["r²SCAN single point with electric field gradients, 2 runs (16 atoms, spin-polarised): 36 s (400 k-points) and 56 s (792 k-points) on 16 vCPUs (AMD EPYC)."]}}